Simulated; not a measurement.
{"property": "capture of carriers at a defect's level", "host": "Hf₀.₅Zr₀.₅O₂ in hafnia's polar orthorhombic form, with Hf and Zr in alternate (001) planes", "formula": "HfZrO4", "space_group": "Pc", "defect": "Al on a site of Zr next to Si on a site of Hf", "symbol": "Al_Zr–Si_Hf", "level": "(-1/-2)", "method": "Every value is calculated by DFT, and not measured, in our plane-wave PAW DFT code. Each is under its method's name: the screened hybrid HSE06; DD-r²SCAN, which is r²SCAN with a share of 1/ε∞ = 0.205 of unscreened exact exchange; the middle-range hybrid HISS; or plain r²SCAN, whose gap is too narrow. The cell has 144 sites, on r²SCAN's lattice, with one mean-value k-point and smooth cutoffs centred on 510 eV (HSE06 and HISS) and 540 eV (DD-r²SCAN and r²SCAN). Each charge's start came from a search of many sites, shapes and spins in r²SCAN and HSE06, on an earlier build. HSE06 relaxed those starts. To find two states that a downhill path joins, one charge's structure is then given the other charge and relaxed. Each method relaxed both states at those spins, and followed each along the line through the minima, with closed shells kept unpolarised. Lower electronic states were searched for at both minima's structures, and not at the other points. The points take a looser SCF tolerance than the default, which moved a test's energy by under 0.2 meV. Where the carrier leaves its orbital on the defect, the difference of the two curves is extended as a straight line. Levels have Kumagai and Oba's correction (Phys. Rev. B 89, 195205), and count from that method's own band edges. The ions beyond the cell are added, as a second vibration that a point charge displaces, to the relaxation energies, Huang–Rhys factors, light, barriers and cross-sections. Cross-sections follow Alkauskas, Yan and Van de Walle (Phys. Rev. B 90, 075202), on each method's anharmonic curves. All take HSE06's electron–phonon coupling with the bands within 26 meV of the edge, uncorrected for the cell's charge, and a point charge's Sommerfeld factor at HSE06's harmonic mean mass. That analysis is by our own code. There is no spin–orbit coupling, dispersion term, vibrational entropy or narrowing of the gap by vibrations.", "lab_check": {"result": "This kind missed most of the marks that were set before it was compared with measurements. Only its levels passed. The figures are HSE06's, mostly for Si, Ge and GaN, and no gate oxide or silicon nitride was checked.", "levels": "Passed in HSE06 and DD-r²SCAN, and missed in the other two. 55 of 57 were found, and missed by 0.13 eV on average (10% of the gap), and by up to 0.67. DD-r²SCAN's missed by 0.13, HISS's by 0.18 and r²SCAN's by 0.28. Differences within a host missed by 0.14 eV, which is 90% of their mean size, though those over 0.2 eV had the right sign in 93% of pairs. The only three in oxides (Ga₂O₃ and ZnO) were all about 0.4 eV too shallow (34 to 71% of their depth). HSE06's gaps of GaN and AlN are 8% too narrow, and the other hybrids' 5 to 16% too wide. Oxides' gaps may be further off.", "relaxation_energies": "Missed. 20 were too large by 0.17 eV on average (53% of the measured mean), as an offset and not a factor, and the other hybrids' were larger still. In GaN about 0.07 eV of that comes from how the measured ones are defined. Changes within a host were good to 28%, and those over 0.1 eV had the right sign in 96% of pairs. Ten phonon energies were 37% too low, largely as they leave out the ions beyond the cell.", "light": "Missed. All 16 energies were too low, by 0.45 eV on average (17%; DD-r²SCAN's missed by 12% and HISS's by 11%) and by up to 1.3 in ZnO, though changes over 0.2 eV within a host all had the right sign. Ten widths in GaN were within 11% on average, but their order was unreliable.", "cross_sections": "Missed badly. 30 of 44 got a value. The 16 that release under three times their relaxation energy were off by a median factor of 10, and by up to 10⁵. The other 14 were off by a median factor of about 6,000, and by up to 10¹⁰ or more, nearly all too low, as were all 7 at attractive centres.", "barriers": "Missed. The cross-sections' own had a value for only 11, which missed by 0.02 eV on average, or as much as their size. Of the 16 classical barriers on the curves, 8 were under 0.1 eV, and the rest were 0.12 to 2.3 eV. So a high barrier or a small cross-section here doesn't show that the real capture is slow."}, "known_error": "A random sample, of 69 levels of 25 defects, was repeated in HSE06 in a cell about twice as large, at one k-point. In gaps over 2 eV the levels moved by 0.3% of the gap on average, the relaxation energies by 1.5% of their mean and the barriers by 5% of theirs. In narrower gaps those were 1.3%, 7% and 27%, the last mostly in a few cases. Cross-sections typically moved under twofold, but at worst by over 10⁵ (in Ge). By the later, fuller set of those repeats, about one in nine distances between the minima, and one in seven Huang–Rhys factors, moved by 10% or more. Searching 26 crossings in all coordinates changed their barriers by about 20% of their mean, and lowered 5 by over 0.1 eV. In a small cell, VASP's HSE06 repeated 172 sums of the two relaxation energies to 0.3% of their mean in the wider gaps, and to 0.5% in the narrower. In one more it ended in another electronic state, and was 55% higher. A barrier that rests on an extended curve is rough. Searching 61 defects again, with three times the random moves, found a lower state at 7 of their 183 stable charges (4%).", "definitions": "Q is the mass-weighted distance along the straight line from the higher charge's minimum (x = 0) to the lower's (x = 1). A charge's relaxation energy is its energy at the other's structure above its own minimum. Its phonon energy is from the cell's curvature along Q about that minimum, and its Huang–Rhys factor counts the phonons in its relaxation. A barrier on the curves is the least classical energy at which the two states meet, with the carrier at its band's edge. Tunnelling or a crossing off the line can make a real activation energy far lower, and a repulsive centre's field adds to it. Marcus's is (released − λ)²/4λ, for the mean relaxation energy λ, where the two are within twofold. A capture is inverted if it releases more than the final charge's relaxation energy. Light's energies are vertical ones, between the level and that band's edge. They're given where they lie in the gap and both charges keep the carrier on the defect, and don't show that it glows. A width is at half height, for a Gaussian. It takes one vibration along the line for all those in the cell, and so is narrower than they would give wherever soft and stiff ones both take part. A cross-section is for direct capture by many phonons alone, into one final structure, and is the coefficient over √(3kT/m), with the density-of-states mass. It leaves out capture through excited or hydrogen-like states, other vibrations, Auger capture and light, so a real one can be far larger. The carrier is taken to be in its band, though many oxides trap holes by themselves. A host's atom between the sites, with an empty site beside it, has sometimes just swung aside by about 1 Å, with its bonds whole. A small v is a vacancy.", "notes_with_values_in_HSE06_unless_they_name_another_method": ["In this host HSE06 traps a hole with no defect, about 0.35 eV from its band's edge. So a defect binds one only by as much as its level is deeper than that.", "Some of these results are doubtful; see the notes after them."], "band_gap_eV": {"HSE06": 5.62, "DD-r²SCAN": 6.33, "HISS": 6.49, "r²SCAN": 4.47}, "level_above_valence_band_eV": {"HSE06": 5.06, "DD-r²SCAN": 5.37, "HISS": 5.69, "r²SCAN": 4.26}, "distance_between_the_minima_u½Å": {"HSE06": 5.22, "DD-r²SCAN": 5.37, "HISS": 5.42, "r²SCAN": 4.94}, "longest_move_of_an_atom_Å": {"HSE06": 0.5, "DD-r²SCAN": 0.52, "HISS": 0.53, "r²SCAN": 0.47}, "part_of_each_relaxation_energy_from_ions_beyond_the_cell_eV": 0.29, "states": [{"charge": -1, "net_spin_μB": 0, "structure_in_HSE06": "One Al lies 0.35 Å from a 7-fold site of Zr, with 6 O at 1.90 to 2.06 Å. One Si lies 0.71 Å from a 7-fold site of Hf, with 5 O at 1.67 to 1.93 Å. Those two atoms are 3.25 Å apart.", "relaxation_energy_eV": {"HSE06": 2.08, "DD-r²SCAN": 2.14, "HISS": 2.25, "r²SCAN": 1.94}, "phonon_energy_meV": {"HSE06": 41, "DD-r²SCAN": 42, "HISS": 43, "r²SCAN": 41}, "Huang_Rhys_factor": {"HSE06": 47.0, "DD-r²SCAN": 48.0, "HISS": 49.0, "r²SCAN": 44.0}}, {"charge": -2, "net_spin_μB": 1, "structure_in_HSE06": "One Al lies 0.31 Å from a 7-fold site of Zr, with 6 O at 1.90 to 2.03 Å. One Si lies 0.79 Å from a 7-fold site of Hf, with 3 O at 1.66 to 1.70 Å. Those two atoms are 3.26 Å apart.", "relaxation_is_a_rough_one_from_an_extended_curve_in": "HSE06, DD-r²SCAN, HISS and r²SCAN", "relaxation_energy_eV": {"HSE06": 1.65, "DD-r²SCAN": 1.93, "HISS": 2.16, "r²SCAN": 1.46}, "phonon_energy_meV": {"HSE06": 27, "DD-r²SCAN": 28, "HISS": 29, "r²SCAN": 26}, "Huang_Rhys_factor": {"HSE06": 54.0, "DD-r²SCAN": 62.0, "HISS": 68.0, "r²SCAN": 48.0}}], "electron_capture": {"reaction": "Al_Zr–Si_Hf(-1) + e⁻ → Al_Zr–Si_Hf(-2)", "centre": "repulsive", "energy_released_eV": {"HSE06": 0.56, "DD-r²SCAN": 0.96, "HISS": 0.81, "r²SCAN": 0.21}, "barrier_rests_on_an_extended_curve_in": "HSE06, DD-r²SCAN, HISS and r²SCAN", "Marcus's_barrier_eV": {"HSE06": 0.23, "DD-r²SCAN": 0.14, "HISS": 0.22, "r²SCAN": 0.33}, "absorbed_light_that_frees_the_carrier_eV": {"HSE06": 2.64, "DD-r²SCAN": 3.1, "HISS": 3.06, "r²SCAN": 2.15}, "direct_multiphonon_cross_section_at_300_K_cm²": {"HSE06": 9.7e-22, "DD-r²SCAN": 3.9e-20, "HISS": 1.6e-22, "r²SCAN": 2.2e-23}, "its_range_among_the_hybrids_in_decades": 2.4, "in_HSE06": {"coupling_eV_per_u½Å": 0.0098, "coupling_taken_at": "Al_Zr–Si_Hf(-2)", "Sommerfeld_factor_at_300_K": 0.015, "coefficient_at_300_K_cm³_per_s": 8.4e-15, "cross_section_cm²": {"150 K": "under 1e-24", "450 K": 4.6e-20}, "its_activation_energy_near_300_K_eV": 0.29}}, "hole_capture": {"reaction": "Al_Zr–Si_Hf(-2) + h⁺ → Al_Zr–Si_Hf(-1)", "centre": "attractive", "energy_released_eV": {"HSE06": 5.06, "DD-r²SCAN": 5.37, "HISS": 5.69, "r²SCAN": 4.26}, "barrier_on_the_curves_eV": {"HSE06": "not found, as the level stops moving", "DD-r²SCAN": "not found, as the level stops moving", "HISS": "not found, as the level stops moving", "r²SCAN": "over 2.5"}, "Marcus's_barrier_eV": {"HSE06": 1.37, "DD-r²SCAN": 1.37, "HISS": 1.38, "r²SCAN": 0.96}, "emitted_light_eV": {"HSE06": 2.98, "DD-r²SCAN": 3.23, "HISS": 3.44, "r²SCAN": 2.31}, "its_width_at_0_K_eV": {"HSE06": 0.47, "DD-r²SCAN": 0.47, "HISS": 0.47, "r²SCAN": 0.48}, "doubts_on_the_cross_section": "An attractive centre often captures much faster through its hydrogen-like states.", "direct_multiphonon_cross_section_at_300_K_cm²": {"r²SCAN": "under 1e-24"}, "in_HSE06": {"coupling_eV_per_u½Å": 0.017, "coupling_taken_at": "Al_Zr–Si_Hf(-2)", "Sommerfeld_factor_at_300_K": 18.0}}, "agreement_between_methods": {"the_level_lies": {"in the gap's upper half": "HSE06, DD-r²SCAN, HISS and r²SCAN"}, "the_electron's_capture_is": {"not inverted": "HSE06, DD-r²SCAN, HISS and r²SCAN"}, "the_hole's_capture_is": {"inverted": "HSE06, DD-r²SCAN, HISS and r²SCAN"}, "range_of_λ_among_the_hybrids_as_percent_of_its_mean": 17}, "atoms_in_HSE06": {"orbital_that_takes_the_carrier": "By Löwdin's projections at x = 0.4 and one k-point, which can make like atoms differ, it has 39% on Si1 (mostly s) and 8% on Zr1 (mostly d), and 7% on the half of the atoms that is furthest from the defect.", "bonds_and_near_distances_that_change_most_Å_from_-1_to_-2": ["O4–Si1 1.840 → 2.698", "O6–Si1 1.929 → 2.595", "Hf1–O4 2.474 → 2.154", "Zr2–O4 2.404 → 2.123", "Zr4–O2 2.483 → 2.221", "Zr1–O4 2.216 → 2.065"], "columns": "atom | place at x = 0, in Å from the defect's middle | move to x = 1, in Å | moments at x = 0 and 1, in μB | Bader charges likewise", "nearest_atoms": ["Al1 | -0.34 1.11 1.13 | -0.03 -0.02 -0.07 | 0.00 0.01 | 2.59 2.59", "Si1 | 0.34 -1.11 -1.13 | 0.09 0.28 -0.32 | 0.00 0.55 | 3.26 2.52", "O1 | 0.67 -0.28 0.28 | 0.02 0.05 -0.19 | 0.00 0.05 | -1.63 -1.64", "O2 | -0.62 -0.09 -2.10 | 0.03 0.27 -0.20 | 0.00 0.07 | -1.53 -1.55", "O3 | 1.77 -0.64 -2.13 | 0.12 0.12 -0.13 | 0.00 0.05 | -1.51 -1.55", "O4 | -0.97 -2.26 -0.54 | -0.32 -0.32 0.21 | 0.00 0.04 | -1.49 -1.33", "O5 | -0.68 0.14 2.74 | -0.01 -0.02 -0.07 | 0.00 0.00 | -1.47 -1.48", "O6 | 1.41 -2.58 -0.49 | 0.11 -0.30 0.18 | 0.00 0.04 | -1.46 -1.35", "O7 | 1.12 2.08 2.01 | -0.01 0.00 -0.03 | 0.00 0.00 | -1.47 -1.47", "O8 | -1.92 0.24 0.36 | 0.01 -0.05 -0.10 | 0.00 0.00 | -1.43 -1.44", "O9 | -1.41 2.46 2.17 | -0.01 -0.02 -0.02 | 0.00 0.00 | -1.45 -1.45", "O10 | -1.03 2.41 -0.30 | 0.00 -0.01 -0.02 | 0.00 0.00 | -1.46 -1.47", "Zr1 | -0.11 -3.81 0.79 | -0.03 -0.03 0.03 | 0.00 0.02 | 2.73 2.72", "Zr2 | -2.75 -1.50 0.89 | 0.01 -0.07 -0.03 | 0.00 0.01 | 2.73 2.72", "Zr3 | 2.45 -1.60 -4.14 | 0.03 -0.01 -0.05 | 0.00 0.01 | 2.75 2.74", "Zr4 | -0.09 1.13 -4.20 | -0.01 0.03 -0.03 | 0.00 0.01 | 2.73 2.73", "Hf1 | -2.43 -3.89 -1.71 | 0.02 0.01 0.07 | 0.00 0.01 | 2.77 2.77", "Zr5 | 2.54 3.55 -4.21 | -0.02 -0.04 0.00 | 0.00 0.00 | 2.74 2.73"]}, "curves_in_HSE06": {"columns": "x | Q in u½Å | the cell's energy in eV above its own minimum, of Al_Zr–Si_Hf(-1) | of Al_Zr–Si_Hf(-2). Brackets mark a point that the curve leaves out, as one charge's electrons are changing their state there or before it, and a dash one that wasn't obtained.", "points": ["-0.49 | -2.58 | 2.669 | (3.283)", "-0.40 | -2.06 | 1.456 | (2.079)", "-0.28 | -1.49 | 0.633 | (1.265)", "-0.20 | -1.06 | 0.284 | (0.921)", "0.00 | 0.00 | 0.000 | (0.644)", "0.20 | 1.04 | 0.156 | (0.727)", "0.40 | 2.09 | 0.490 | 0.610", "0.60 | 3.13 | 0.893 | 0.328", "0.80 | 4.18 | 1.327 | 0.091", "1.00 | 5.22 | 1.794 | 0.000", "1.25 | 6.54 | 2.471 | 0.167", "1.48 | 7.70 | 3.201 | 0.614", "1.71 | 8.92 | 4.164 | 1.408", "1.95 | 10.18 | 5.444 | 2.603"]}, "host_crystal": {"primitive_cell_Å": ["0.0000 5.0511 0.0000", "-0.0077 0.0000 5.0781", "5.2654 0.0000 -0.0080"], "supercell_matrix": [[-2, 1, -1], [1, -2, -1], [-1, -2, 1]], "nearest_image_Å": 12.5, "means_over_directions_in_r²SCAN": {"optical_permittivity": 4.88, "static_permittivity": 23.6, "mean_longitudinal_optical_phonon_meV": 83}, "masses_of_one_band_and_valley_in_HSE06": {"electron": {"density_of_states": 1.8, "harmonic_mean": 1.8}, "hole": {"density_of_states": 2.5, "harmonic_mean": 1.7}}}, "notes_on_the_results": {"notes_with_values_in_HSE06_unless_they_name_another_method": ["This Al_Zr–Si_Hf(-1) lies 0.13 eV above the lowest that was found at that charge, and so is metastable. The level between the two charges' lowest states is at 5.19 eV from the valence band's edge.", "In HSE06, DD-r²SCAN and HISS the level stops moving along the line before it reaches the valence band. An excited state, which an extended curve may follow, or other motions could still take it there, so this doesn't show that holes are captured slowly.", "In r²SCAN the bound on the hole's barrier holds only on this straight line. Two parabolas with the mean relaxation energy would cross at under half that height, so a bent path may be far lower."]}, "run_times": ["HSE06 relaxation and search for lower electronic states in our DFT code, 4 runs (144 atoms): 27 to 56 s each on one H100.", "HSE06 in our DFT code: both charges' relaxations, the points of both curves, and the searches for lower electronic states (144 atoms): 276 s on one H100.", "HSE06 relaxation of the perfect supercell, and band edges in the primitive cell, in our DFT code (144 atoms): 24 s on one H200.", "HSE06 electron–phonon couplings with the band edges in our DFT code (144 atoms): 95 s on one H100.", "DD-r²SCAN in our DFT code: both charges' relaxations, the points of both curves, and the searches for lower electronic states (144 atoms): 278 s on one H100.", "DD-r²SCAN relaxation of the perfect supercell, and band edges in the primitive cell, in our DFT code (144 atoms): 24 s on one H200.", "HISS in our DFT code: both charges' relaxations, the points of both curves, and the searches for lower electronic states (144 atoms): 284 s on one H100.", "HISS relaxation of the perfect supercell, and band edges in the primitive cell, in our DFT code (144 atoms): 34 s on one H200.", "r²SCAN in our DFT code: both charges' relaxations, the points of both curves, and the searches for lower electronic states (144 atoms): 862 s on 32 vCPUs (Intel Xeon 6975P-C).", "r²SCAN relaxation of the perfect supercell, and band edges in the primitive cell, in our DFT code (144 atoms): 17 s on 32 vCPUs (AMD EPYC)."]}